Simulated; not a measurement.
{"formula": "La2ScIn3", "space_group": "P4/mmm", "property": "plasma frequency and Fermi velocity", "method": {"name": "r²SCAN", "program": "The DFT code and BoltzTraP2 26.3.1", "known_error": "In our tests on 28 metals, its plasma frequencies missed the measured ones by 13% in the median and were mostly too high, most of all in the magnets Fe and FeSn, at 1.7 and 2.6 times the measured."}, "notes": ["BoltzTraP2 interpolated the bands from 315 irreducible k-points. The sums over the Fermi surface are at 300 K, without spin–orbit coupling. The plasma frequency is Drude's, unscreened. All electrons are taken to have one mean free path λ, which isn't calculated. Correlations that make electrons heavier are left out."], "structure": {"cell": {"a": 3.755, "c": 11.868}, "sites": [["La", "2g", 0, 0, 0.3195], ["Sc", "1a", 0, 0, 0], ["In", "1d", 0.5, 0.5, 0.5], ["In", "2h", 0.5, 0.5, 0.1353]], "relaxed_in": "r²SCAN", "starting_structure": "a calculated one from the Alexandria database"}, "values": {"plasma_frequency_eV": 3.17, "rms_fermi_velocity_1e5_m_per_s": 4.18, "resistivity_times_mean_free_path_1e-16_ohm_m2": 24.7, "lowest_plasma_frequency_eV": 2.53, "highest_plasma_frequency_eV": 3.45, "resistivity_times_mean_free_path_along_best_axis_1e-16_ohm_m2": 20.9, "resistivity_times_mean_free_path_along_worst_axis_1e-16_ohm_m2": 38.7}, "ground_state": {"method": "r²SCAN", "program": "dft", "energy_above_hull_meV_per_atom": 29, "magnetic_order": "none"}, "notes_on_the_results": {"notes": ["The plasma frequency is 3.45 eV in the ab plane and 2.53 along c, with a root mean square of 3.17. On their own k-mesh, these sums have 0.62 states per eV and atom at the Fermi level.", "The resistivity times λ is 20.9 × 10⁻¹⁶ Ω m² in the ab plane and 38.7 along c, with a harmonic mean of 24.7."]}, "run_times": {"this_property": ["r²SCAN single point with band energies, 2 runs (6 atoms, 256 k-points): 12 s (bands at 56 k-points) and 16 s (bands at 140 k-points) on 4 vCPUs (AMD EPYC).", "r²SCAN single point with band energies, 3 runs (6 atoms, 256 k-points): from 9 s (bands at 315 k-points) to 12 s (bands at 320 k-points) on 16 vCPUs (AMD EPYC), summing to 31 s.", "BoltzTraP2, band interpolation and Boltzmann transport, 3 runs (6 atoms, 7 bands): from 7 s (56 irreducible k-points) to 8 s (140 irreducible k-points) on 4 vCPUs (AMD EPYC), summing to 22 s.", "Together these used 12 vCPU-minutes."]}}